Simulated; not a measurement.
{"formula": "Sc2GaGe", "space_group": "Amm2", "property": "surface energy and work function", "of": {"face": "(1 1 1)", "terminations": ["Ga, with Sc at 0.14 Å beneath it as cut", "Ge, with Sc at 0.14 Å beneath it as cut"]}, "method": {"name": "r²SCAN on a slab", "program": "dft", "known_error": "In our r²SCAN tests, work functions were 0.2 eV too low on average and up to 0.7 (37 faces of 16 crystals), and five elements' mean surface energies within 21% of measurement; compounds' are untested."}, "notes": ["The surface stress is rough: in our test on one face of a metal, it went from 0.8 to 1.9 N/m with the mesh and the thickness.", "The cut breaks 10.3 Sc–Ga (2.83 to 3.03 Å), 10.3 Sc–Ge (2.83 to 3.02 Å), 10.3 Sc–Sc (3.37 to 3.59 Å) and 3.4 Ga–Ge (2.55 Å) bonds per nm², for the two new faces together.", "The slab's two sides differ, so its energy and stress are their means, and any pair of numbers is in the order of the terminations.", "The slab is bare and stoichiometric. A learned potential (PET-OMat) chose its cut and starting positions, from which r²SCAN relaxed it, with its middle held. A reconstruction may have been missed, and no other thickness was tried."], "values": {"mean_surface_energy_J_per_m2": 1.21, "work_function_eV": [4.03, 4.1], "mean_tensile_surface_stress_averaged_over_directions_N_per_m": 1.2, "outer_atoms_move_out_from_slab_middle_A": [{"Ga": 0.02}, {"Ge": -0.01}]}, "structure": {"cell": {"a": 3.801, "b": 4.049, "c": 10.104}, "sites": [["Sc", "2a", 0, 0, 0], ["Sc", "2b", 0.5, 0, 0.2755], ["Ga", "2a", 0, 0, 0.7224], ["Ge", "2b", 0.5, 0, 0.5542]], "relaxed_in": "r²SCAN", "starting_structure": "a calculated one, made by putting other elements into a structure from the Materials Project or the Crystallography Open Database and relaxing it with the learned potential PET-OMat", "slab": {"atoms": 24, "thickness_A": 16.0, "surface_cell": {"a": 5.44, "b": 5.55, "gamma": 74.3}}}, "ground_state": {"method": "r²SCAN", "program": "dft", "energy_above_hull_meV_per_atom": 1, "magnetic_order": "none"}, "run_times": {"this_property": ["The learned potential PET-OMat, first guess at the structure, which DFT may not use (4 atoms): 7 s on 4 vCPUs (Intel Xeon).", "The learned potential PET-OMat, screening and relaxations of candidate slabs, 3 runs (at most 112 atoms): from 31 s (1 face) to 97 s (13 faces) on 16 vCPUs (AMD EPYC), summing to 3.0 min.", "r²SCAN relaxation in a fixed cell (12 atoms, 90 k-points, cell with vacuum, 4 steps): 25 s on 4 vCPUs (Intel Xeon 6975P-C).", "r²SCAN relaxation in a fixed cell (24 atoms, 49 k-points, cell with vacuum, 5 steps): 89 s on 16 vCPUs (AMD EPYC).", "r²SCAN single point, 3 runs: from 29 s (4 atoms, 2,730 k-points) to 2.4 min (4 atoms, 2,500 k-points) on 4 vCPUs, summing to 3.7 min.", "r²SCAN single point (24 atoms, 100 k-points, cell with vacuum): 1.7 min on 16 vCPUs (AMD EPYC).", "r²SCAN relaxation in a fixed cell (16 atoms, 81 k-points, cell with vacuum, 5 steps): 34 s on 16 vCPUs (Intel Xeon).", "r²SCAN single point (16 atoms, 196 k-points, cell with vacuum): 40 s on 16 vCPUs (Intel Xeon).", "r²SCAN single point (4 atoms, 3,528 k-points): 51 s on 4 vCPUs (Intel Xeon).", "Together these used 2.3 vCPU-hours.", "These runs were for 3 cuts of its faces together."]}}